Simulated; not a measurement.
{"material": "CoAs on GaN(000-1)", "family": "contacts to nitride semiconductors", "design": {"semiconductor": "GaN", "face": "(000-1)", "contact": "CoAs"}, "name": "CoAs on GaN(000-1)", "semiconductor": "GaN", "semiconductor_face": "(000-1)", "contact": "CoAs", "contact_structure": "relaxed from COD 9007662", "contact_space_group": "Pnma", "spin": "parallel moments", "terminating_element": null, "segregated_element": null, "method": "Periodic cells of alternating semiconductor and contact, each with two interfaces and its own orientation of the contact, which takes the strain. The learned potential PET-MAD chose each cell's endings and arrangement. Our DFT code then relaxed all but the semiconductor's middle in r²SCAN (PAW, 480 eV). A barrier joins r²SCAN's Fermi level to the bulk's HSE06 band edges through the electrostatic potential in that middle, with spin–orbit coupling in the valence edge. It is the named face's, and the interface energy is the mean of that face's and the opposite one's. The interface energy is against the bulk semiconductor and the strained contact, whose strain energy is the learned potential's, at the chemical potentials given, which are in the middle of any range that is left free, and against the pure element for any added atoms. That with no reservoir has each cell at the potentials that favour it least, of those that the two crystals allow. A relaxation has settled once its forces are under 0.12 eV/Å and the next step promises under 0.03 eV, or once they are under 0.35 eV/Å and two steps have gained under 0.03 eV.", "check_against_measurements": {"summary": "This method failed its comparison with measurements on such contacts. Against published electron barriers of 13 contacts on GaN and AlN, it was 1.16 eV off (root mean square), though studies of n-type and p-type layers differ by more than that among themselves. Within one study, the difference between two contacts was 1.00 eV off, which is worse than the 0.42 eV of predicting none. AlGaN₂, BN, most compounds and interface energies are unchecked. That comparison came before the search was made to favour stoichiometric faces, and a rerun of most of its cases was still worse than predicting none. The calculated gaps of GaN and AlN are 3.15 and 5.61 eV, against a measured 3.43 (Liu et al., MRS Proceedings) and 6.02 (Physical Review B 82, 075208, 2010). So these values are this method's, and aren't known to be a real contact's.", "properties": {}}, "notes": ["on this polar face the barrier is rough, as the potential's slope in the semiconductor's middle is followed in a straight line to the face", "arsenic's chemical potential is against its layers as r²SCAN relaxed them, which lie much further apart than in grey arsenic", "every interface is clean and at 0 K; the search lets the outer 3 to 4 Å of each crystal mix, which for a reactive metal can take up most or all of the contact, as that may be only 11 Å thick", "the search is short and can miss the lowest arrangement, and the barriers have no image lowering or band bending", "the k-mesh is shifted to leave out the zone's centre, so states at a band's very edge aren't sampled; a negative barrier means that the Fermi level lies in the band, and its size is rough", "VASP supplied the band edges' small steps from the k-mesh to the true extrema, and the spin–orbit shift", "in choosing the cells, any more or less N than a stoichiometric face has was priced at whichever end of the semiconductor's range of chemical potentials favours it least", "the learned potential has no spin; in r²SCAN the moments were set parallel and no other order was tried, though the real crystal may be antiferromagnetic or nonmagnetic", "the search could add or remove outer atoms, so the element that meets the contact needn't be the one that usually ends this face"], "electron_barrier_eV": 1.08, "hole_barrier_eV": 2.07, "hse06_band_gap_eV": 3.15, "interface_energy_J_per_m2": 1.54, "interface_energy_with_no_reservoir_J_per_m2": 1.61, "values_are": "means over the cells", "cells_without_a_result": 0, "barrier_standard_error_eV": 0.19, "barrier_standard_error_is": "from the 0.27 eV by which such a contact's cells usually scatter", "chemical_potentials_against_the_elements_eV": {"Ga": -0.65, "N": -0.65, "Co": -0.2, "As": -0.2}, "cells": [{"contact_face": "(011)", "contact_strains_percent": [5.8, -6.3], "area_angstrom2": 35.2, "formula": "As18Co16Ga36N36", "electron_barrier_eV": 1.0, "hole_barrier_eV": 2.16, "interface_energy_J_per_m2": 1.33, "rough_electron_barrier_at_the_opposite_face_eV": 0.44, "k_mesh": [6, 4, 1], "largest_force_eV_per_angstrom": 0.08, "relaxation_settled": true, "thickest_mixed_layer_angstrom": 0.0, "contact_atoms": 34, "contact_atoms_over_3.6_angstrom_from_the_semiconductors": 24, "structure_from_the_learned_potential": {"lattice_angstrom": [[4.783, 2.761, 0.0], [-3.188, 5.523, 0.0], [3.906, -1.448, 36.758]], "species": ["As", "As", "Co", "Co", "Co", "Co", "As", "As", "As", "As", "Ga", "Ga", "Ga", "Ga", "N", "N", "N", "N", "Ga", "Ga", "Ga", "Ga", "N", "N", "N", "N", "Ga", "Ga", "Ga", "Ga", "N", "N", "N", "N", "Ga", "Ga", "Ga", "Ga", "N", "N", "N", "N", "Ga", "Ga", "Ga", "Ga", "N", "N", "N", "N", "Ga", "Ga", "Ga", "Ga", "N", "N", "N", "N", "Ga", "Ga", "Ga", "Ga", "N", "N", "N", "N", "Ga", "Ga", "Ga", "Ga", "N", "N", "N", "N", "Ga", "Ga", "Ga", "Ga", "N", "N", "N", "N", "As", "As", "Co", "Co", "Co", "Co", "As", "As", "As", "As", "Co", "Co", "Co", "Co", "As", "As", "As", "As", "Co", "Co", "Co", "Co", "As", "As"], "cartesian_positions_angstrom": [[1.076, 4.317, -15.724], [-0.843, 6.874, -15.552], [0.254, 2.218, -14.797], [1.177, 6.415, -14.56], [-1.149, 4.633, -14.742], [2.954, 3.334, -14.551], [3.084, 5.457, -13.488], [-3.001, 5.635, -13.471], [1.374, 3.037, -12.95], [0.156, 5.191, -12.936], [0.023, 0.008, -10.799], [3.193, 5.52, -10.794], [1.586, 2.743, -10.575], [-0.012, 5.515, -10.568], [3.216, 3.683, -10.107], [1.616, 6.458, -10.103], [1.576, 0.904, -10.026], [-0.031, 3.656, -10.008], [3.202, 3.684, -8.1], [1.608, 6.448, -8.099], [-0.013, 3.669, -8.049], [-1.603, 6.433, -8.054], [1.603, 2.761, -7.48], [0.009, 5.524, -7.481], [3.178, 5.511, -7.464], [4.776, 2.754, -7.467], [-1.598, 2.757, -5.494], [0.005, 5.524, -5.502], [-0.002, -0.002, -5.495], [1.599, 2.762, -5.502], [1.594, 6.442, -4.879], [-1.593, 6.442, -4.886], [3.188, 3.679, -4.878], [-0.0, 3.68, -4.887], [1.594, 6.443, -2.917], [-1.594, 6.443, -2.917], [3.188, 3.682, -2.917], [0.0, 3.682, -2.917], [-1.594, 2.761, -2.277], [0.0, 5.522, -2.277], [0.0, 0.0, -2.277], [1.594, 2.761, -2.277], [-1.594, 2.761, -0.32], [0.0, 5.522, -0.32], [0.0, 0.0, -0.32], [1.594, 2.761, -0.32], [1.594, 6.443, 0.32], [-1.594, 6.443, 0.32], [3.188, 3.682, 0.32], [0.0, 3.682, 0.32], [1.594, 6.443, 2.277], [-1.594, 6.443, 2.277], [3.188, 3.682, 2.277], [0.0, 3.682, 2.277], [-1.594, 2.761, 2.917], [0.0, 5.522, 2.917], [0.0, 0.0, 2.917], [1.594, 2.761, 2.917], [-1.592, 2.765, 4.87], [0.0, 5.525, 4.859], [0.001, 0.004, 4.87], [1.593, 2.764, 4.859], [1.589, 6.443, 5.506], [-1.588, 6.449, 5.512], [3.182, 3.681, 5.506], [0.006, 3.688, 5.513], [3.168, 3.674, 7.449], [1.574, 6.434, 7.45], [0.02, 3.698, 7.46], [-1.573, 6.458, 7.462], [-1.59, 2.767, 8.041], [0.003, 0.006, 8.041], [1.588, 2.762, 8.162], [-0.005, 5.523, 8.165], [-1.534, 2.801, 9.944], [0.06, 0.039, 9.945], [1.542, 2.736, 10.168], [-0.051, 5.498, 10.172], [3.212, 3.7, 10.573], [1.62, 6.462, 10.578], [1.557, 0.904, 10.819], [-0.036, 3.664, 10.82], [2.018, 6.692, 12.394], [3.6, 3.927, 12.39], [1.074, 0.639, 12.833], [-0.509, 3.383, 12.839], [0.378, 7.588, 13.699], [1.974, 4.828, 13.713], [-0.254, 5.386, 14.112], [1.343, 2.62, 14.128], [-1.356, 2.899, 15.175], [1.833, 8.432, 15.158], [-1.246, 4.819, 16.454], [2.738, 3.399, 15.867], [1.123, 6.207, 15.857], [0.348, 2.034, 16.472], [0.99, 4.262, 17.11], [-0.604, 7.015, 17.176], [-2.594, 4.037, 18.092], [3.698, 3.984, 18.115], [1.133, 0.746, 18.792], [1.933, 4.901, 19.331], [0.38, 7.49, 19.422], [-0.34, 3.408, 18.711], [-0.3, 5.312, 20.102], [1.368, 2.668, 20.139]]}, "structure_relaxed_in_r2scan": {"lattice_angstrom": [[4.783, 2.761, 0.0], [-3.188, 5.523, 0.0], [3.87, -1.447, 36.854]], "species": ["As", "As", "Co", "Co", "Co", "Co", "As", "As", "As", "As", "Ga", "Ga", "Ga", "Ga", "N", "N", "N", "N", "Ga", "Ga", "Ga", "Ga", "N", "N", "N", "N", "Ga", "Ga", "Ga", "Ga", "N", "N", "N", "N", "Ga", "Ga", "Ga", "Ga", "N", "N", "N", "N", "Ga", "Ga", "Ga", "Ga", "N", "N", "N", "N", "Ga", "Ga", "Ga", "Ga", "N", "N", "N", "N", "Ga", "Ga", "Ga", "Ga", "N", "N", "N", "N", "Ga", "Ga", "Ga", "Ga", "N", "N", "N", "N", "Ga", "Ga", "Ga", "Ga", "N", "N", "N", "N", "As", "As", "Co", "Co", "Co", "Co", "As", "As", "As", "As", "Co", "Co", "Co", "Co", "As", "As", "As", "As", "Co", "Co", "Co", "Co", "As", "As"], "cartesian_positions_angstrom": [[1.107, 4.322, -15.78], [-0.814, 6.892, -15.624], [0.28, 2.247, -14.782], [1.195, 6.418, -14.568], [-1.104, 4.638, -14.782], [2.965, 3.351, -14.569], [3.09, 5.468, -13.466], [-2.977, 5.645, -13.502], [1.412, 3.058, -12.956], [0.165, 5.216, -12.958], [0.021, 0.012, -10.844], [3.186, 5.521, -10.809], [1.58, 2.748, -10.596], [-0.018, 5.517, -10.597], [3.214, 3.685, -10.104], [1.611, 6.464, -10.103], [1.572, 0.907, -10.026], [-0.034, 3.662, -10.007], [3.205, 3.688, -8.126], [1.607, 6.454, -8.125], [-0.014, 3.674, -8.071], [-1.605, 6.437, -8.077], [1.604, 2.765, -7.472], [0.008, 5.529, -7.47], [3.177, 5.516, -7.458], [4.776, 2.758, -7.458], [-1.6, 2.758, -5.504], [0.002, 5.525, -5.51], [-0.005, -0.003, -5.504], [1.597, 2.763, -5.511], [1.593, 6.443, -4.869], [-1.595, 6.443, -4.877], [3.188, 3.681, -4.87], [-0.0, 3.681, -4.878], [1.594, 6.443, -2.917], [-1.594, 6.443, -2.917], [3.188, 3.682, -2.917], [0.0, 3.682, -2.917], [-1.594, 2.761, -2.277], [0.0, 5.522, -2.277], [0.0, 0.0, -2.277], [1.594, 2.761, -2.277], [-1.594, 2.761, -0.32], [0.0, 5.522, -0.32], [0.0, 0.0, -0.32], [1.594, 2.761, -0.32], [1.594, 6.443, 0.32], [-1.594, 6.443, 0.32], [3.188, 3.682, 0.32], [0.0, 3.682, 0.32], [1.594, 6.443, 2.277], [-1.594, 6.443, 2.277], [3.188, 3.682, 2.277], [0.0, 3.682, 2.277], [-1.594, 2.761, 2.917], [0.0, 5.522, 2.917], [0.0, 0.0, 2.917], [1.594, 2.761, 2.917], [-1.595, 2.761, 4.879], [-0.004, 5.52, 4.87], [-0.001, -0.001, 4.879], [1.59, 2.759, 4.87], [1.588, 6.439, 5.502], [-1.592, 6.445, 5.511], [3.182, 3.678, 5.502], [0.003, 3.683, 5.511], [3.167, 3.669, 7.457], [1.573, 6.431, 7.456], [0.016, 3.691, 7.473], [-1.579, 6.452, 7.473], [-1.597, 2.76, 8.044], [-0.002, -0.001, 8.045], [1.588, 2.758, 8.149], [-0.006, 5.519, 8.148], [-1.546, 2.789, 9.962], [0.05, 0.029, 9.964], [1.535, 2.727, 10.169], [-0.058, 5.488, 10.167], [3.203, 3.69, 10.588], [1.609, 6.452, 10.59], [1.561, 0.899, 10.779], [-0.037, 3.661, 10.775], [1.956, 6.656, 12.427], [3.557, 3.891, 12.424], [1.113, 0.641, 12.83], [-0.485, 3.405, 12.835], [0.376, 7.584, 13.738], [1.979, 4.821, 13.741], [-0.25, 5.381, 14.182], [1.342, 2.615, 14.182], [-1.366, 2.894, 15.237], [1.834, 8.421, 15.214], [-1.229, 4.819, 16.509], [2.764, 3.422, 15.918], [1.154, 6.206, 15.916], [0.372, 2.049, 16.507], [1.002, 4.261, 17.166], [-0.589, 7.025, 17.221], [-2.66, 3.996, 18.134], [3.728, 3.985, 18.133], [1.164, 0.667, 18.828], [1.956, 4.809, 19.373], [0.3, 7.541, 19.497], [-0.393, 3.46, 18.775], [-0.271, 5.326, 20.199], [1.284, 2.623, 20.198]]}}, {"contact_face": "(110)", "contact_strains_percent": [1.9, -5.8], "area_angstrom2": 35.2, "formula": "As17Co16Ga36N36", "electron_barrier_eV": 1.17, "hole_barrier_eV": 1.98, "interface_energy_J_per_m2": 1.75, "rough_electron_barrier_at_the_opposite_face_eV": 0.56, "k_mesh": [6, 4, 1], "largest_force_eV_per_angstrom": 0.119, "relaxation_settled": true, "thickest_mixed_layer_angstrom": 0.0, "contact_atoms": 33, "contact_atoms_over_3.6_angstrom_from_the_semiconductors": 23, "structure_from_the_learned_potential": {"lattice_angstrom": [[4.783, 2.761, 0.0], [-3.188, 5.523, 0.0], [-0.527, 0.307, 36.236]], "species": ["As", "As", "Co", "Co", "As", "As", "Co", "Co", "As", "As", "Ga", "Ga", "Ga", "Ga", "N", "N", "N", "N", "Ga", "Ga", "Ga", "Ga", "N", "N", "N", "N", "Ga", "Ga", "Ga", "Ga", "N", "N", "N", "N", "Ga", "Ga", "Ga", "Ga", "N", "N", "N", "N", "Ga", "Ga", "Ga", "Ga", "N", "N", "N", "N", "Ga", "Ga", "Ga", "Ga", "N", "N", "N", "N", "Ga", "Ga", "Ga", "Ga", "N", "N", "N", "N", "Ga", "Ga", "Ga", "Ga", "N", "N", "N", "N", "Ga", "Ga", "Ga", "Ga", "N", "N", "N", "N", "As", "Co", "Co", "As", "As", "Co", "Co", "As", "As", "Co", "Co", "As", "As", "Co", "Co", "As", "As", "Co", "Co", "As", "As", "Co", "Co"], "cartesian_positions_angstrom": [[-0.784, 2.922, -15.77], [1.432, 1.069, -15.555], [3.908, 3.493, -14.886], [-0.026, 4.892, -14.899], [1.358, 6.829, -14.27], [1.885, 3.954, -13.866], [2.347, 1.709, -13.617], [-1.514, 3.018, -13.424], [0.147, 1.398, -12.837], [-0.766, 5.051, -12.775], [3.183, 5.543, -10.904], [-0.006, 0.059, -10.696], [0.024, 5.488, -10.548], [1.608, 2.71, -10.64], [1.61, 6.48, -10.124], [3.149, 3.712, -10.094], [0.009, 3.615, -10.045], [-1.579, 6.427, -9.973], [1.608, 6.452, -8.115], [3.175, 3.693, -8.108], [-0.001, 3.65, -8.081], [-1.593, 6.44, -8.031], [0.019, 5.508, -7.483], [1.601, 2.761, -7.45], [4.765, 2.762, -7.474], [3.179, 5.522, -7.47], [-1.597, 2.762, -5.503], [0.008, 5.518, -5.508], [-0.007, -0.002, -5.504], [1.598, 2.764, -5.492], [1.594, 6.443, -4.878], [-1.593, 6.437, -4.885], [3.19, 3.684, -4.874], [-0.002, 3.679, -4.879], [1.594, 6.443, -2.917], [-1.594, 6.443, -2.917], [3.188, 3.682, -2.917], [0.0, 3.682, -2.917], [-1.594, 2.761, -2.277], [0.0, 5.522, -2.277], [0.0, 0.0, -2.277], [1.594, 2.761, -2.277], [-1.594, 2.761, -0.32], [0.0, 5.522, -0.32], [0.0, 0.0, -0.32], [1.594, 2.761, -0.32], [1.594, 6.443, 0.32], [-1.594, 6.443, 0.32], [3.188, 3.682, 0.32], [0.0, 3.682, 0.32], [1.594, 6.443, 2.277], [-1.594, 6.443, 2.277], [3.188, 3.682, 2.277], [0.0, 3.682, 2.277], [-1.594, 2.761, 2.917], [0.0, 5.522, 2.917], [0.0, 0.0, 2.917], [1.594, 2.761, 2.917], [-1.59, 2.761, 4.859], [-0.001, 5.524, 4.871], [0.002, 0.004, 4.874], [1.593, 2.768, 4.864], [1.602, 6.438, 5.5], [-1.592, 6.455, 5.51], [3.183, 3.687, 5.511], [-0.004, 3.679, 5.515], [1.622, 6.421, 7.443], [3.171, 3.698, 7.463], [1.597, 0.954, 7.46], [-0.011, 3.672, 7.469], [1.59, 8.272, 8.026], [0.003, 5.529, 8.055], [1.587, 2.789, 8.144], [-1.585, 2.756, 8.172], [1.533, 8.248, 9.933], [0.011, 5.502, 9.979], [1.585, 2.868, 10.136], [-1.537, 2.724, 10.194], [1.57, 0.952, 10.499], [1.589, 6.416, 10.664], [3.258, 3.622, 10.78], [-0.021, 3.766, 10.814], [-1.88, 6.025, 12.284], [-0.184, 4.522, 12.671], [3.824, 3.173, 12.689], [1.302, 6.415, 12.675], [1.724, 3.535, 13.448], [3.065, 5.464, 14.039], [-0.727, 6.855, 14.033], [-0.056, 1.028, 14.662], [-0.93, 4.664, 14.907], [1.55, 7.137, 15.578], [0.704, 2.965, 15.53], [2.126, 4.846, 16.04], [2.647, 1.969, 16.372], [4.063, 3.84, 16.969], [0.09, 5.217, 16.978], [-2.229, 4.897, 17.549], [-0.01, 3.049, 17.858], [2.451, 5.474, 18.405], [1.643, 1.352, 18.406], [3.08, 3.192, 18.999], [0.4, 5.86, 19.316], [1.832, 7.682, 19.85], [1.036, 3.568, 19.906]]}, "structure_relaxed_in_r2scan": {"lattice_angstrom": [[4.783, 2.761, 0.0], [-3.188, 5.523, 0.0], [-0.444, 0.223, 36.341]], "species": ["As", "As", "Co", "Co", "As", "As", "Co", "Co", "As", "As", "Ga", "Ga", "Ga", "Ga", "N", "N", "N", "N", "Ga", "Ga", "Ga", "Ga", "N", "N", "N", "N", "Ga", "Ga", "Ga", "Ga", "N", "N", "N", "N", "Ga", "Ga", "Ga", "Ga", "N", "N", "N", "N", "Ga", "Ga", "Ga", "Ga", "N", "N", "N", "N", "Ga", "Ga", "Ga", "Ga", "N", "N", "N", "N", "Ga", "Ga", "Ga", "Ga", "N", "N", "N", "N", "Ga", "Ga", "Ga", "Ga", "N", "N", "N", "N", "Ga", "Ga", "Ga", "Ga", "N", "N", "N", "N", "As", "Co", "Co", "As", "As", "Co", "Co", "As", "As", "Co", "Co", "As", "As", "Co", "Co", "As", "As", "Co", "Co", "As", "As", "Co", "Co"], "cartesian_positions_angstrom": [[-0.818, 2.943, -15.818], [1.393, 1.094, -15.606], [3.886, 3.526, -14.912], [-0.027, 4.89, -14.955], [1.354, 6.831, -14.325], [1.848, 3.96, -13.831], [2.346, 1.699, -13.68], [-1.522, 3.003, -13.42], [0.153, 1.377, -12.855], [-0.756, 5.057, -12.812], [3.188, 5.544, -10.9], [-0.006, 0.06, -10.709], [0.023, 5.491, -10.581], [1.605, 2.711, -10.64], [1.61, 6.479, -10.121], [3.154, 3.712, -10.085], [0.01, 3.624, -10.039], [-1.575, 6.424, -9.974], [1.609, 6.454, -8.126], [3.178, 3.697, -8.111], [0.003, 3.656, -8.087], [-1.588, 6.44, -8.041], [0.022, 5.511, -7.473], [1.604, 2.763, -7.446], [4.769, 2.763, -7.47], [3.182, 5.526, -7.465], [-1.598, 2.762, -5.505], [0.008, 5.517, -5.508], [-0.007, -0.003, -5.506], [1.597, 2.762, -5.494], [1.594, 6.443, -4.873], [-1.592, 6.437, -4.881], [3.19, 3.684, -4.871], [-0.001, 3.679, -4.874], [1.594, 6.443, -2.917], [-1.594, 6.443, -2.917], [3.188, 3.682, -2.917], [0.0, 3.682, -2.917], [-1.594, 2.761, -2.277], [0.0, 5.522, -2.277], [0.0, 0.0, -2.277], [1.594, 2.761, -2.277], [-1.594, 2.761, -0.32], [0.0, 5.522, -0.32], [0.0, 0.0, -0.32], [1.594, 2.761, -0.32], [1.594, 6.443, 0.32], [-1.594, 6.443, 0.32], [3.188, 3.682, 0.32], [0.0, 3.682, 0.32], [1.594, 6.443, 2.277], [-1.594, 6.443, 2.277], [3.188, 3.682, 2.277], [0.0, 3.682, 2.277], [-1.594, 2.761, 2.917], [0.0, 5.522, 2.917], [0.0, 0.0, 2.917], [1.594, 2.761, 2.917], [-1.598, 2.766, 4.862], [-0.009, 5.529, 4.874], [-0.007, 0.009, 4.876], [1.585, 2.772, 4.868], [1.594, 6.446, 5.493], [-1.601, 6.46, 5.506], [3.176, 3.694, 5.507], [-0.011, 3.686, 5.51], [1.606, 6.438, 7.439], [3.158, 3.712, 7.462], [1.585, 0.964, 7.461], [-0.021, 3.687, 7.466], [1.576, 8.287, 8.025], [-0.007, 5.544, 8.051], [1.574, 2.8, 8.136], [-1.601, 2.775, 8.155], [1.511, 8.28, 9.935], [-0.007, 5.523, 9.98], [1.556, 2.885, 10.13], [-1.569, 2.766, 10.172], [1.552, 0.964, 10.5], [1.554, 6.452, 10.682], [3.223, 3.669, 10.74], [-0.041, 3.781, 10.781], [-1.86, 6.007, 12.289], [-0.187, 4.518, 12.68], [3.804, 3.259, 12.649], [1.324, 6.372, 12.713], [1.709, 3.522, 13.491], [3.081, 5.427, 14.076], [-0.698, 6.853, 14.042], [0.016, 0.996, 14.682], [-0.885, 4.635, 14.931], [1.588, 7.12, 15.624], [0.732, 2.936, 15.603], [2.145, 4.81, 16.07], [2.684, 1.938, 16.401], [4.072, 3.816, 16.989], [0.115, 5.185, 17.011], [-2.197, 4.863, 17.594], [0.02, 3.013, 17.905], [2.496, 5.442, 18.454], [1.685, 1.308, 18.445], [3.118, 3.15, 19.036], [0.436, 5.81, 19.374], [1.858, 7.638, 19.89], [1.065, 3.498, 19.935]]}}], "notes_on_the_results": {"notes": ["the search could add or remove atoms at the chemical potentials given, as if from a reservoir, and the interface energy includes what that gained; had the two crystals been their only source, with pure elements left over, the same cells would give 1.61 J/m², or less if those elements reacted in turn"]}, "run_times": ["structure search with the learned potential PET-MAD, 2 runs (105 to 106 atoms): 521 to 574 s each on 16 vCPUs (AMD EPYC).", "r²SCAN relaxation in our DFT code, 2 runs (105 to 106 atoms): 351 to 362 s each on 16 vCPUs (Intel Xeon).", "r²SCAN single point in our DFT code (106 atoms): 11,113 s on 16 vCPUs (Intel Xeon).", "r²SCAN single point in our DFT code (105 atoms): 413 s on 16 vCPUs (Intel Xeon)."]}